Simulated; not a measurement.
{"material": "amorphous SiO₂/largely crystalline HfO₂ with an oxide layer of 75% Ta and 25% Pm", "family": "dipole layers between amorphous silica and largely crystalline hafnia", "design": {"dopant": "Pm", "codopant": "Ta", "share": 75}, "added_cations_1e14_per_cm2": {"Pm": 1.81, "Ta": 5.44}, "method": "Learned potentials made this structure. NEP89 quenched the two films, and PET-MAD relaxed them, and then, with every mass set to 25 u, melted the middle of the stack at 5000 K, held it at 3200 K for 4.5 ps, cooled it to 1400 K in 9 ps and then to 100 K, and relaxed it. r²SCAN in our DFT code at 500 eV (PAW, Γ point, dipole correction) then relaxed it for up to 12 steps, towards 0.12 eV/Å. Atoms tagged 0 stayed where the potentials put them, and those tagged 2 moved as one body. The undoped stacks' and crystalline oxides' values were calculated beforehand in our DFT code, with the same PAW files. A threshold shift is the vacuum step of a blank, which is the same stack with a layer of HfO₂, less this stack's. The learned potential is poor for open 4f shells, so it melted La in place of Pm, and only the DFT relaxation tells the two apart. There Pm is trivalent, with its 4f electrons held in the core, so their levels are left out of the gap.", "check_against_measurements": "This method missed its check: for six elements, differences between mean shifts were 0.32 V off, where 0.25 was allowed and predicting no change gives 0.44. That supports a large change's direction, and not its size. The other quantities are unchecked. No measured shift was compared for Pm.", "limits": "There is no silicon channel, gate metal or fixed charge, and the layer was put at the interface by hand. The potentials have no explicit long-range electrostatics. PET-MAD's energies favour large dipoles more than r²SCAN's do, so it probably exaggerates differences between layers. The slab's free faces can set its gap. The melt's height is fixed by an assumed volume for each oxide, which the added thickness mostly repeats.", "note": "This is one small glass. Its step scatters from glass to glass by 0.6 to 1.2 V, depending on the layer, so only the mean of many is a prediction. A state's shares are as our DFT code divides it among the atoms, and another division would give other shares.", "caution": "Some of these results are doubtful; see the notes after them.", "zero_of_the_shifts": "The blank only adds HfO₂ to HfO₂, which should shift nothing, yet its vacuum step lies 0.26 ± 0.05 V from that of the stack with no layer, for an unknown cause. So the zero of these shifts is unsure by about that much, and those from the blank were mostly more negative than the measured ones. This layer's mean shift is negative from the blank and positive from the stack with no layer, so the calculation doesn't show which way it moves a threshold.", "threshold_shift_of_all_cells_V": {"mean": -0.23, "standard_error": 0.068, "cells": 128, "mean_from_the_stack_with_no_layer": 0.035}, "r2SCAN": {"vacuum_step_hafnia_less_silica_eV": -0.694, "slab_gap_eV": 3.458, "highest_filled_state_shares": {"O": 0.95, "Si": 0.0, "Hf": 0.05, "Ta": 0.01, "Pm": 0.0}, "lowest_empty_state_shares": {"O": 0.49, "Si": 0.4, "Hf": 0.0, "Ta": 0.09, "Pm": 0.02}, "threshold_shift_V": -0.728, "largest_force_left_eV_per_angstrom": 0.116, "dopants": {"Pm": {"effective_coordination_number": 4.93, "oxygen_bond_angstrom": 2.325, "share_of_its_oxygens_on_Si": 0.6, "share_of_its_oxygens_on_Hf": 0.1}, "Ta": {"effective_coordination_number": 5.0, "oxygen_bond_angstrom": 1.936, "share_of_its_oxygens_on_Si": 0.34, "share_of_its_oxygens_on_Hf": 0.55}}, "Si_O_Si_bridges": 40, "oxygens_on_one_Si": 15, "O_O_bonds": 0}, "structure_from_the_learned_potentials": {"cell_angstrom": [10.5, 10.5, 30.0], "elements": "O O Si O O O O O O Si Si O Si Si Si O O O Si O O O Si O O O Si Si O O Si O O O Si O Si O O Si O O O O O Si O Si O Si Si O O Si Si Si O O O O O Si O O O O Si Si O O O O Hf Hf O Hf O O Hf O Hf O O Hf Hf O Hf O Hf O O O O O O Hf O O O O O Hf O Hf O O Hf Hf O O Hf O O O O O O O O O Hf O O O O Hf O O Hf Hf Hf O O Hf O Hf Hf O O O O O Hf O Ta Ta O Ta O O O O O O O O O Pm O O Ta Pm O O O O Ta Ta O O", "tags": "10000100011111010100010000011110100100011101110110011100100100010010101011121212111122212122221111112211112121212221212212112212111122222222112211111111111111111111111111", "positions_angstrom": [[5.312, 4.277, 10.327], [2.27, 1.735, 8.535], [4.449, 5.534, 6.337], [8.019, 7.15, 5.345], [8.524, 3.012, 6.569], [0.499, 4.727, 10.667], [5.318, 6.712, 5.596], [0.569, 9.319, 8.785], [6.514, 10.289, 7.835], [2.724, 0.718, 9.76], [2.401, 7.808, 12.101], [6.292, 7.278, 12.075], [4.018, 4.545, 11.309], [0.972, 0.061, 12.115], [6.81, 8.898, 8.652], [9.411, 0.532, 14.842], [5.598, 1.404, 5.972], [8.333, 9.035, 9.27], [6.651, 0.181, 6.237], [6.735, 7.722, 7.542], [9.37, 0.597, 7.988], [3.861, 10.286, 17.079], [8.494, 4.187, 7.682], [1.124, 5.967, 8.46], [9.398, 8.479, 7.036], [2.342, 7.92, 7.314], [1.857, 1.486, 6.947], [9.739, 3.902, 10.255], [3.91, 1.033, 10.741], [4.4, 5.796, 15.184], [8.79, 0.107, 13.379], [7.057, 4.287, 8.382], [3.207, 3.363, 11.938], [2.818, 5.676, 6.243], [5.484, 4.293, 8.727], [2.175, 4.525, 14.446], [4.62, 2.615, 6.47], [8.17, 0.663, 5.8], [8.886, 5.684, 7.266], [5.341, 8.374, 11.376], [1.356, 1.295, 13.061], [5.394, 9.655, 12.417], [1.88, 10.378, 6.715], [3.808, 7.888, 11.322], [3.043, 5.36, 10.267], [1.55, 5.86, 10.043], [4.791, 5.529, 7.932], [2.805, 5.95, 14.722], [5.819, 8.695, 9.882], [1.972, 9.331, 7.948], [1.638, 6.504, 6.994], [8.68, 3.493, 11.285], [9.946, 10.053, 12.394], [6.051, 9.387, 13.912], [9.27, 1.555, 6.665], [6.573, 7.714, 5.923], [1.349, 7.143, 11.018], [0.367, 1.914, 6.388], [4.869, 4.063, 5.737], [8.165, 1.416, 12.714], [4.868, 2.918, 8.071], [9.285, 6.987, 6.383], [3.149, 9.836, 8.94], [7.438, 5.179, 12.981], [9.59, 3.572, 8.71], [6.321, 9.27, 5.45], [5.269, 0.252, 16.34], [9.541, 9.507, 8.292], [1.302, 0.526, 10.601], [3.066, 2.214, 6.15], [2.552, 6.987, 13.486], [0.346, 6.641, 5.992], [3.521, 7.044, 19.282], [8.501, 3.93, 20.486], [9.704, 8.511, 20.214], [3.166, 0.767, 23.118], [6.695, 0.57, 21.152], [8.415, 9.859, 22.639], [4.889, 0.087, 20.485], [6.664, 7.454, 24.653], [8.216, 4.182, 16.584], [7.221, 5.872, 20.865], [0.023, 3.162, 20.449], [8.446, 10.322, 20.362], [10.165, 6.015, 23.129], [3.161, 4.641, 24.603], [8.418, 3.35, 24.226], [4.525, 8.709, 19.779], [4.916, 8.602, 24.223], [4.522, 7.421, 17.546], [1.416, 7.131, 22.837], [4.914, 1.886, 22.832], [4.916, 7.133, 22.835], [3.163, 9.891, 24.586], [8.729, 4.796, 18.679], [6.066, 8.649, 18.234], [2.223, 2.106, 18.421], [3.11, 0.676, 21.079], [1.646, 10.332, 19.106], [9.996, 5.761, 20.878], [10.164, 7.453, 24.652], [3.165, 6.014, 23.129], [6.501, 3.544, 20.211], [1.467, 1.542, 20.27], [2.695, 3.265, 20.716], [8.174, 1.938, 19.562], [6.664, 6.017, 23.126], [4.542, 4.014, 20.518], [10.169, 2.201, 24.646], [4.463, 5.212, 18.859], [8.415, 8.605, 24.224], [6.418, 3.942, 17.605], [8.42, 4.609, 22.646], [1.419, 1.885, 22.827], [1.411, 9.857, 22.639], [6.932, 5.451, 15.54], [6.668, 9.897, 24.595], [9.836, 7.239, 17.82], [4.921, 9.858, 22.64], [10.17, 4.643, 24.604], [0.324, 8.959, 18.654], [3.165, 2.197, 24.653], [2.547, 1.589, 15.521], [1.475, 4.955, 18.542], [4.911, 4.607, 22.647], [4.915, 3.35, 24.228], [6.188, 0.188, 18.818], [6.666, 4.644, 24.597], [1.239, 4.724, 20.543], [5.525, 5.712, 17.047], [8.411, 6.864, 19.654], [1.757, 7.512, 18.608], [8.414, 7.134, 22.835], [10.167, 0.766, 23.12], [6.665, 2.204, 24.649], [1.416, 8.601, 24.224], [6.665, 0.768, 23.121], [3.168, 7.451, 24.655], [10.165, 9.895, 24.594], [8.417, 1.885, 22.833], [8.62, 3.358, 14.667], [3.122, 5.864, 20.939], [1.418, 3.35, 24.225], [1.416, 4.606, 22.644], [5.97, 6.138, 13.642], [0.69, 6.034, 17.273], [7.65, 9.543, 13.759], [6.462, 2.184, 18.616], [5.212, 0.093, 14.682], [9.085, 10.202, 18.296], [0.646, 9.996, 16.773], [7.293, 8.589, 19.85], [4.606, 5.407, 12.58], [6.988, 6.835, 17.98], [1.973, 6.582, 16.01], [5.908, 2.888, 13.379], [10.148, 4.859, 16.259], [3.906, 1.496, 12.936], [6.45, 9.635, 16.554], [5.759, 7.905, 14.473], [2.168, 0.778, 17.141], [0.759, 2.89, 14.615], [5.566, 1.734, 16.833], [8.128, 2.116, 16.998], [4.767, 2.071, 19.596], [0.259, 2.008, 16.838], [7.636, 3.246, 13.079], [9.438, 0.762, 16.727], [10.199, 0.638, 20.969], [1.938, 9.3, 12.491]]}, "structure_after_r2SCAN": {"cell_angstrom": [10.5, 10.5, 30.0], "elements": "O O Si O O O O O O Si Si O Si Si Si O O O Si O O O Si O O O Si Si O O Si O O O Si O Si O O Si O O O O O Si O Si O Si Si O O Si Si Si O O O O O Si O O O O Si Si O O O O Hf Hf O Hf O O Hf O Hf O O Hf Hf O Hf O Hf O O O O O O Hf O O O O O Hf O Hf O O Hf Hf O O Hf O O O O O O O O O Hf O O O O Hf O O Hf Hf Hf O O Hf O Hf Hf O O O O O Hf O Ta Ta O Ta O O O O O O O O O Pm O O Ta Pm O O O O Ta Ta O O", "tags": "10000100011111010100010000011110100100011101110110011100100100010010101011121212111122212122221111112211112121212221212212112212111122222222112211111111111111111111111111", "positions_angstrom": [[5.301, 4.281, 10.321], [2.27, 1.735, 8.535], [4.449, 5.534, 6.337], [8.019, 7.15, 5.345], [8.524, 3.012, 6.569], [0.475, 4.792, 10.668], [5.318, 6.712, 5.596], [0.569, 9.319, 8.785], [6.514, 10.289, 7.835], [2.719, 0.721, 9.76], [2.422, 7.891, 12.046], [6.305, 7.33, 12.016], [4.015, 4.555, 11.312], [0.982, 0.12, 12.072], [6.81, 8.898, 8.652], [9.399, 0.588, 14.729], [5.598, 1.404, 5.972], [8.332, 9.032, 9.267], [6.651, 0.181, 6.237], [6.735, 7.722, 7.542], [9.37, 0.597, 7.988], [3.965, 10.498, 16.949], [8.494, 4.187, 7.682], [1.124, 5.967, 8.46], [9.398, 8.479, 7.036], [2.342, 7.92, 7.314], [1.857, 1.486, 6.947], [9.755, 3.916, 10.244], [3.871, 1.024, 10.776], [4.448, 5.864, 15.107], [8.801, 0.141, 13.275], [7.057, 4.287, 8.382], [3.227, 3.372, 11.962], [2.818, 5.676, 6.243], [5.484, 4.293, 8.727], [2.181, 4.654, 14.345], [4.62, 2.615, 6.47], [8.17, 0.663, 5.8], [8.886, 5.684, 7.266], [5.334, 8.426, 11.342], [1.345, 1.382, 12.986], [5.379, 9.705, 12.369], [1.88, 10.378, 6.715], [3.812, 7.934, 11.248], [3.024, 5.355, 10.273], [1.552, 5.896, 10.045], [4.791, 5.529, 7.932], [2.857, 6.046, 14.644], [5.798, 8.729, 9.85], [1.972, 9.331, 7.948], [1.638, 6.504, 6.994], [8.676, 3.534, 11.252], [9.976, 10.057, 12.338], [6.067, 9.458, 13.854], [9.27, 1.555, 6.665], [6.573, 7.714, 5.923], [1.36, 7.208, 10.982], [0.367, 1.914, 6.388], [4.869, 4.063, 5.737], [8.196, 1.44, 12.582], [4.868, 2.918, 8.071], [9.285, 6.987, 6.383], [3.149, 9.836, 8.94], [7.384, 5.168, 12.865], [9.59, 3.572, 8.71], [6.321, 9.27, 5.45], [5.379, 0.444, 16.219], [9.541, 9.507, 8.292], [1.269, 0.553, 10.545], [3.066, 2.214, 6.15], [2.606, 7.097, 13.43], [0.346, 6.641, 5.992], [3.633, 7.242, 19.129], [8.63, 4.115, 20.34], [9.831, 8.694, 20.058], [3.28, 0.975, 22.953], [6.805, 0.762, 20.985], [8.53, 10.067, 22.474], [5.0, 0.276, 20.326], [6.779, 7.662, 24.488], [8.326, 4.317, 16.43], [7.326, 6.083, 20.705], [0.145, 3.359, 20.296], [8.569, 10.515, 20.22], [10.28, 6.223, 22.964], [3.276, 4.849, 24.438], [8.533, 3.558, 24.061], [4.644, 8.888, 19.637], [5.031, 8.81, 24.058], [4.637, 7.6, 17.4], [1.531, 7.339, 22.672], [5.028, 2.093, 22.667], [5.03, 7.341, 22.67], [3.278, 10.099, 24.421], [8.856, 4.984, 18.53], [6.178, 8.826, 18.088], [2.324, 2.316, 18.235], [3.219, 0.866, 20.911], [1.745, 10.541, 18.916], [10.11, 5.957, 20.72], [10.278, 7.661, 24.487], [3.28, 6.222, 22.964], [6.629, 3.725, 20.076], [1.589, 1.741, 20.096], [2.811, 3.459, 20.549], [8.3, 2.113, 19.422], [6.779, 6.225, 22.961], [4.665, 4.199, 20.373], [10.284, 2.408, 24.481], [4.59, 5.405, 18.728], [8.53, 8.813, 24.059], [6.547, 4.116, 17.484], [8.535, 4.817, 22.481], [1.534, 2.093, 22.662], [1.525, 10.064, 22.474], [7.022, 5.577, 15.404], [6.782, 10.105, 24.43], [9.938, 7.434, 17.643], [5.035, 10.066, 22.475], [10.285, 4.851, 24.438], [0.442, 9.129, 18.494], [3.28, 2.405, 24.488], [2.657, 1.751, 15.31], [1.569, 5.11, 18.392], [5.025, 4.815, 22.482], [5.029, 3.558, 24.062], [6.274, 0.372, 18.651], [6.78, 4.852, 24.432], [1.358, 4.922, 20.389], [5.637, 5.879, 16.94], [8.527, 7.059, 19.505], [1.856, 7.674, 18.488], [8.528, 7.342, 22.67], [10.282, 0.974, 22.954], [6.78, 2.411, 24.484], [1.53, 8.808, 24.059], [6.78, 0.976, 22.956], [3.282, 7.659, 24.49], [10.279, 10.103, 24.429], [8.531, 2.092, 22.668], [8.706, 3.423, 14.53], [3.234, 6.065, 20.781], [1.533, 3.557, 24.06], [1.53, 4.813, 22.479], [5.984, 6.2, 13.577], [0.748, 6.17, 17.136], [7.662, 9.572, 13.638], [6.59, 2.365, 18.48], [5.255, 0.218, 14.573], [9.188, 10.364, 18.152], [0.753, 10.174, 16.61], [7.415, 8.788, 19.684], [4.596, 5.463, 12.542], [7.105, 7.019, 17.822], [2.062, 6.726, 15.924], [5.9, 2.828, 13.325], [10.251, 4.977, 16.089], [3.898, 1.524, 12.94], [6.564, 9.818, 16.399], [5.759, 7.983, 14.42], [2.259, 0.98, 16.97], [0.836, 3.004, 14.497], [5.71, 1.927, 16.67], [8.263, 2.283, 16.899], [4.888, 2.268, 19.447], [0.373, 2.16, 16.615], [7.617, 3.247, 13.003], [9.536, 0.895, 16.582], [10.323, 0.832, 20.806], [1.99, 9.391, 12.446]]}, "notes_on_the_results": {"known_limit": "Where our DFT code holds a lanthanide's 4f shell in the core, it uses pslibrary's PAW files with an added f projector. That projector was set by agreement with VASP, so a repeat in VASP isn't wholly independent. "}, "run_times": ["melt and quench of 2 cells with the learned potential PET-MAD, 64 runs (170 atoms): 2,063 to 6,745 s each on 4 vCPUs (AMD EPYC, Intel Xeon).", "r²SCAN relaxation in our DFT code, 128 runs (170 atoms): 132 to 729 s each on 16 vCPUs (AMD EPYC, Intel Xeon).", "HSE06 single point in our DFT code, 4 runs (170 atoms): 686 to 1,830 s each on 16 vCPUs (AMD EPYC, Intel Xeon)."]}